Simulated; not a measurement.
{"formula": "CsMo3O8", "space_group": "P-3m1", "property": "electric field gradients and quadrupole couplings", "method": {"name": "r²SCAN+U (U = 2.7 eV on Mo)", "program": "dft", "known_error": "In our tests on 74 crystals, none a known magnet or with a U, 83 quadrupole couplings lay typically 10% from the measured ones, but small ones can be far off, and in four salts with nearly degenerate d orbitals Fe's Mössbauer splittings were mostly 1.6 to 3 times too large."}, "notes": ["The gradients are for atoms at rest. Vzz is the tensor's principal value of largest size. A coupling is the size of eQVzz/h, for the isotope's tabulated quadrupole moment Q (Stone, IAEA, INDC(NDS)-0833, 2021). A site's number counts its element's sites in the structure's order.", "The gradients are those of the magnetic state, whose order, uneven filling of the orbitals or slight distortion can give a site a gradient or an asymmetry that the structure's symmetry forbids. Where it makes a site's atoms differ, the largest is given. An NQR line leaves out the hyperfine field of that order, which would split it.", "The remaining notes are on the crystal's structure and ground state.", "The gap in r²SCAN+U may be too narrow, but a U on Mo or W can also open a gap in a crystal that is really a metal.", "r²SCAN+U can choose the wrong magnetic order, or give one to a crystal that really has none."], "caution": "Some of these results are doubtful; see the notes after them.", "structure": {"cell": {"a": 5.842, "c": 8.045}, "sites": [["Cs", "1a", 0, 0, 0], ["Mo", "1b", 0, 0, 0.5], ["Mo", "2d", "1/3", "2/3", 0.2777], ["O", "2d", "1/3", "2/3", 0.0633], ["O", "6i", 0.1662, 0.8338, 0.3472]], "relaxed_in": "r²SCAN+U (U = 2.7 eV on Mo)", "starting_structure": "a calculated one from the Open Quantum Materials Database"}, "values": {"sites": {"Cs": {"Vzz_1e21_V_per_m2": -3.97, "asymmetry": 0.01, "isotope": "133Cs", "quadrupole_coupling_size_MHz": 0.33, "highest_NQR_line_MHz": 0.071}, "Mo1": {"Vzz_1e21_V_per_m2": -0.47, "asymmetry": 0.81, "isotope": "95Mo", "quadrupole_coupling_size_MHz": 0.251, "highest_NQR_line_MHz": 0.068}, "Mo2": {"Vzz_1e21_V_per_m2": 1.3, "asymmetry": 0.4, "isotope": "95Mo", "quadrupole_coupling_size_MHz": 0.691, "highest_NQR_line_MHz": 0.201}, "O1": {"Vzz_1e21_V_per_m2": 1.12, "asymmetry": 0.06, "Vzz_axis": "along c (towards a neighbouring Mo)", "isotope": "17O", "quadrupole_coupling_size_MHz": 0.693, "highest_NQR_line_MHz": 0.208}, "O2": {"Vzz_1e21_V_per_m2": 4.19, "asymmetry": 0.37, "Vzz_axis": "towards a neighbouring Mo", "isotope": "17O", "quadrupole_coupling_size_MHz": 2.59, "highest_NQR_line_MHz": 0.759}}}, "ground_state": {"method": "r²SCAN+U", "program": "dft", "energy_above_hull_meV_per_atom": 0, "magnetic_order": "antiferromagnetic"}, "notes_on_the_results": {"notes": ["By Löwdin's projections, O1's p orbital along the axis of Vzz holds 1.52 electrons, and the two across it 1.60 each on average; O2's p orbital along the axis of Vzz holds 1.54 electrons, and the two across it 1.67 each on average. These counts move charge from anions to cations, so they compare only between sites with like neighbours, and to about 0.03 electron. In our tests an imbalance of under 0.2 electron followed the gradient poorly.", "Where the asymmetry is near 1, Vzz's sign and axis say little.", "The remaining notes are on the crystal's structure and ground state.", "A non-collinear magnetic order, of which none was calculated, is likely to be lower."]}, "run_times": {"this_property": ["r²SCAN+U single point with electric field gradients (24 atoms, 144 k-points, spin-polarised): 56 s on 16 vCPUs (Intel Xeon).", "r²SCAN+U single point (24 atoms, 144 k-points, spin-polarised): 84 s on 16 vCPUs (Intel Xeon).", "Together these used 37 vCPU-minutes."]}}